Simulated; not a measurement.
{"formula": "CsKCoI4", "space_group": "P2_1/m", "property": "magnetic ground state among collinear orders", "method": {"name": "r²SCAN+U+rVV10 (U = 2.3 eV on Co)", "program": "dft", "known_error": "On oxides and halides with a U in our tests, it told rightly whether a magnet has a net moment or is an antiferromagnet in 158 of 184, missed measured ordered moments by 0.3 μB on average, and gave an order to 10 of 11 that really have none. Its competing phases and elements may have used any of our builds. Put on one zero, their energies agreed within 0.13 meV per atom in nine of ten, but about one magnetic run in fifty ended in another state."}, "notes": ["The moments are spins alone, and a site's is that within a sphere whose radius is about 0.4 of its atom's shortest bond.", "A label such as I1 counts that element's sites, in the structure's order.", "The values with spin–orbit coupling rest on a further run, with no atom moved and the spins started along c. All the others leave it out.", "In our tests on five chlorides and bromides, the gap in r²SCAN with a U was up to 1.5 eV too narrow.", "With spin–orbit coupling a gap in r²SCAN+U+rVV10 is usually too narrow, so it needn't be nearer the real one than the gap without."], "caution": "Some of these results are doubtful; see the notes after them.", "values": {"magnetic_order": "antiferromagnetic", "kind_of_order_is_decided_in_this_method": true, "net_moment_μB_per_formula_unit": 0.0, "site_moments_μB": {"Co": [2.57, -2.57], "I1": [0.04, -0.04], "I2": [0.03, -0.03], "I3": [0.04, -0.04]}, "with_spin_orbit": {"sizes_of_spin_moments_μB": {"Co": 2.57}}, "without_it_on_the_same_k_points": {"sizes_of_spin_moments_μB": {"Co": 2.57}}, "list_of_orders": [{"order": "the ground state's order (spins opposed in half of the Co–Co pairs at 6.46 Å, half at 7.20 Å and all at 7.29 Å)", "energy_meV_per_magnetic_atom": -3.0}, {"order": "spins opposed in half of the Co–Co pairs at 6.46 Å, half at 7.20 Å and none at 7.29 Å", "energy_meV_per_magnetic_atom": -2.8}, {"order": "spins opposed in none of the Co–Co pairs at 6.46 Å, all at 7.20 Å and all at 7.29 Å", "energy_meV_per_magnetic_atom": -1.8}, {"order": "spins opposed in all of the Co–Co pairs at 6.46 Å, all at 7.20 Å and none at 7.29 Å", "energy_meV_per_magnetic_atom": -1.7}, {"order": "parallel spins", "energy_meV_per_magnetic_atom": 0}]}, "structure": {"cell": {"a": 7.295, "b": 8.105, "c": 10.767, "beta": 111.71}, "sites": [["Cs", "2e", 0.2114, 0.25, 0.418], ["K", "2e", 0.2987, 0.25, 0.9593], ["Co", "2e", 0.6868, 0.25, 0.7965], ["I", "2e", 0.888, 0.25, 0.0531], ["I", "2e", 0.8922, 0.25, 0.6441], ["I", "4f", 0.4589, -0.0082, 0.7435]], "relaxed_in": "r²SCAN+U+rVV10 (U = 2.3 eV on Co)", "starting_structure": "a calculated one from the Alexandria database"}, "ground_state": {"method": "r²SCAN+U+rVV10", "program": "dft", "energy_above_hull_meV_per_atom": 0}, "notes_on_the_results": {"notes": ["By their coarse meshes of k-points, the list's energies can be several meV off.", "Spins are opposed in half of the Co–Co pairs at 6.46 Å and in half at 7.20 Å. The spins form (111) layers 1.9 to 2.2 Å apart, two up and two down. With its spins parallel, the net moment is 3.00 μB per formula unit, which counts the spin outside the spheres too.", "This is the lowest state found from 16 collinear starts. The list's distances and energies, per Co, are from rougher runs with fewer k-points, on the structure relaxed from parallel spins. With the full k-points, and relaxed only where that promised a gain, this state lies 2.9 meV per Co below parallel spins. Relaxing this order promised next to no gain, so its structure is the one to which the parallel start relaxed. The list leaves out further states, from −1.2 up.", "The electrons with a U may settle in several states, and this is the lowest that a search found in this cell.", "The ground state's band edges weren't searched for again with spin–orbit coupling, so its gap with that may be too wide."]}}